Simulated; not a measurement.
{"formula": "C10H7N3O", "space_group": "P-1", "property": "refractive index and optical absorption", "method": {"name": "r²SCAN+rVV10 by independent particles, moved to HSE06's gap, without excitons, local fields, phonons or spin–orbit coupling", "program": "dft", "known_error": "In our tests on three crystals of molecules or rare-gas atoms the refractive index was 6 to 9% too high, partly because their relaxed cells are denser than the measured ones."}, "notes": ["Local fields, which are strong in a molecule or a molecular ion, would lower the index most along its bonds, and can halve the birefringence, though they hardly changed a carbonate's.", "The onsets rest on HSE06's gap, which is too narrow in such crystals, and leave out excitons, which lower a real edge and so take back much of that error, or reverse it. In our two tests, that gap lay 0.3 and 0.4 eV above the measured edge of absorption.", "Coordinates of k are in the reciprocal axes of the conventional cell.", "The remaining notes are on the crystal's structure and ground state.", "In a crystal of molecules, the gap in r²SCAN+rVV10 was typically 35 to 45% narrower than by G₀W₀ in our tests."], "values": {"refractive_index_at_long_wavelengths": 1.89, "electronic_permittivity": 3.67, "refractive_index_at_589_nm": 2.0, "refractive_index_at_589_nm_by_polarisation": {"at 16° from b": 1.53, "at 8° from a": 1.99, "nearly perpendicular to the ab plane": 2.47}, "birefringence_at_long_wavelengths": 0.739, "birefringence_at_589_nm": 0.937, "abbe_number": 9.7, "onset_of_direct_absorption_at_1_per_μm_eV": 3.37, "onset_above_band_gap_eV": 0.15, "onset_of_direct_absorption_at_10_per_μm_eV": 3.4, "direct_absorption_at_589_nm_per_μm": 0, "efficiency_of_an_ideal_solar_cell_0.5_μm_thick_by_direct_absorption_percent": 1.8}, "structure": {"cell": {"a": 6.08, "b": 6.934, "c": 10.729, "alpha": 79.97, "beta": 76.6, "gamma": 67.52}, "sites": [["C", "2i", 0.0462, 0.2595, 0.454], ["C", "2i", 0.067, 0.2098, 0.5881], ["C", "2i", 0.0859, 0.3326, 0.2498], ["C", "2i", 0.1023, 0.1239, 0.8479], ["C", "2i", 0.1184, 0.8311, 0.1887], ["C", "2i", 0.1362, 0.7888, 0.318], ["C", "2i", 0.1509, 0.6607, 0.7056], ["C", "2i", 0.2004, 0.3607, 0.1233], ["C", "2i", 0.2892, 0.1633, 0.6254], ["C", "2i", 0.3051, 0.1202, 0.7548], ["H", "2i", 0.1168, 0.0953, 0.9486], ["H", "2i", 0.2788, 0.8228, 0.1164], ["H", "2i", 0.3086, 0.7486, 0.3468], ["H", "2i", 0.3356, 0.5574, 0.8534], ["H", "2i", 0.4468, 0.1611, 0.5526], ["H", "2i", 0.4768, 0.0824, 0.7841], ["H", "2i", 0.4875, 0.6515, 0.7089], ["O", "2i", 0.1757, 0.7075, 0.5766], ["N", "2i", 0.2035, 0.2834, 0.3544], ["N", "2i", 0.2984, 0.3821, 0.018], ["N", "2i", 0.3402, 0.6183, 0.7597]], "relaxed_in": "r²SCAN+rVV10", "starting_structure": "a measured one from the Crystallography Open Database"}, "ground_state": {"method": "r²SCAN+rVV10", "program": "dft", "energy_above_hull_meV_per_atom": 252, "magnetic_order": "none"}, "notes_on_the_results": {"notes": ["Every transition is moved up by 0.70 eV, which makes the least direct gap 3.37 eV, as in HSE06. The band gap in HSE06 is 3.22 eV, and without phonons nothing is absorbed between the two.", "The transition across r²SCAN+rVV10's least direct gap, at a point near k = (0.02, 0.13, −0.04), is weak: its Kane energy 2|p|²/m is 0.70 eV, as a mean over polarisations. The first transition at that point whose mean Kane energy is 1 eV or more lies 1.50 eV higher. But absorption is strong just above that gap, so the transition across the least direct gap doesn't describe the edge.", "Some polarisation reaches 1 per μm at 3.37 eV, and at 3.46 eV all of them do, a spread of 0.08 eV. The first polarisation lies at 13° from c and the last at 11° from b, 89° apart.", "Up to 10 eV, the mean ε₂, smoothed by 0.1 eV, has 5 peaks, of which the lowest in energy and the most prominent are 6.1 at 3.6 eV, 4.3 at 4.8 eV, 3.5 at 6.2 eV and 3.3 at 7.8 eV.", "The mean indices, the absorption, its onsets and the efficiency are from n and k averaged over the three principal polarisations, whose permittivities are the eigenvalues of the complex tensor. The electronic permittivity is the mean of those eigenvalues in the static limit, and so needn't be the mean index squared.", "At photon energies where a polarisation has a negative ε₁ and an ε₂ under 0.05, it reflects light and hardly absorbs it, so its k counts as zero in the absorption, the onsets and the efficiency.", "The remaining notes are on the crystal's structure and ground state.", "Its volume ends 5% smaller than in the measured structure from which it began. The calculation leaves out thermal and zero-point expansion."]}, "run_times": {"this_property": ["HSE06 single point with band energies (42 atoms, 24 k-points, bands at 6 k-points): 26 s on 16 vCPUs (AMD EPYC).", "r²SCAN+rVV10 single point with independent-particle optics (42 atoms, 48 k-points, 168 bands, k·p interpolation between the k-points): 36 s on 16 vCPUs (AMD EPYC).", "r²SCAN+rVV10 single point with independent-particle optics (42 atoms, 48 k-points, 1 k-point for the optics, 59 empty bands): 26 s on 16 vCPUs (AMD EPYC).", "Together these used 23 vCPU-minutes."]}}